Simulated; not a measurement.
{"formula": "Cu2MgSnTe4", "space_group": "I-42m", "property": "point defect", "of": {"defect": "Li on Mg's site"}, "method": {"name": "r²SCAN+rVV10 supercell at one k-point, searched from several starting structures in PBEsol, corrected for its size, and set against HSE06's band edges", "program": "VASP 6.6.1, with our DFT code for the band edges and the permittivity, and pydefect 0.10.1 for the correction", "known_error": "Twenty-four acceptors' levels were 0.26 eV from measured ones on average, and mostly too deep; formation energies were 0.5 eV off for Schottky and Frenkel pairs, nearly all in halides, and a like calculation of neutral oxygen vacancies was 0.8 eV off."}, "notes": ["Charges from +1 to −1 were calculated, in a supercell of 48 atoms whose images lie 11.6 Å apart. There, at one mean-value k-point, away from Γ, VASP relaxed eight defect structures with PBEsol, and then, with r²SCAN+rVV10, the best at each charge that the defect held. A relaxation stops, often at its first step in the second functional, once it is predicted to gain under 4 meV more in the first or 8 meV in the second, and that gain is counted. One that runs out of steps may have up to 50 meV left. The size correction (after Kumagai and Oba) uses a static permittivity of 11.1 to 12.1 by axis, from our DFT code's perturbation theory with r²SCAN. That functional gives this crystal a direct gap of only 0.41 eV, so the permittivity is a rough one, from a coarse k-mesh that avoids the points of high symmetry.", "Only the nearest neighbours are listed, so longer bonds may be left out.", "The remaining notes are on the crystal's structure and ground state.", "The ground state's two gaps alone don't show whether spin–orbit coupling has inverted the bands.", "r²SCAN+rVV10 puts Cu's and Ag's filled d levels too high, so such a compound's gap is typically 0.6 to 1.1 eV too narrow, and can close.", "With spin–orbit coupling a gap in r²SCAN+rVV10 is usually too narrow, unless the bands are inverted, so it needn't be nearer the real one than the gap without."], "structure": {"cell": {"a": 6.197, "c": 12.299}, "sites": [["Cu", "4d", 0, 0.5, 0.25], ["Mg", "2a", 0, 0, 0], ["Sn", "2b", 0, 0, 0.5], ["Te", "8i", 0.2497, 0.2497, 0.1405]], "relaxed_in": "r²SCAN+rVV10", "starting_structure": "a calculated one from the Open Quantum Materials Database"}, "values": {"host_band_gap_eV": 0.93, "stable_charges": [0, -1], "transition_levels": [{"charges": "0/-1", "above_valence_band_eV": 0.06, "below_conduction_band_eV": 0.88, "kind": "shallow acceptor"}], "formation_energy_with_fermi_level_at_valence_band_top_eV": {"0": 0.43, "-1": 0.49}, "formation_energy_with_fermi_level_in_mid_gap_eV": 0.02, "growth_for_these_energies": {"favours_the_defect": "most", "chemical_potentials_from_elements_at_0_K_eV": {"Li": -1.72, "Mg": -1.97}, "in_equilibrium_with": ["the phases into which the crystal would decompose, in its place", "solid MgTe from the Materials Project", "solid Li₂Te from the Materials Project", "solid MgTe₂ from the Materials Project"]}}, "ground_state": {"method": "r²SCAN+rVV10", "program": "our DFT code", "energy_above_hull_meV_per_atom": 28, "magnetic_order": "none"}, "notes_on_the_results": {"notes": ["Aligned by the mean electrostatic potential, HSE06's valence-band top lies 0.43 eV below r²SCAN+rVV10's, and its conduction-band bottom 0.10 eV above r²SCAN+rVV10's, whose gap is 0.40 eV with the supercell's settings. These values leave out spin–orbit coupling, which narrows the ground state's gap by 0.16 eV. Unless it is said below, a deep level stays put while those edges move, so its depth changes by that edge's shift.", "The level (0/−1) is shallow: no deeper state of its hole was found by a search that began in PBEsol, and a hydrogen-like model with a calculated band mass of 0.53 free-electron masses binds it by roughly 0.055 eV.", "At a charge of −1, it has 4 Te at 2.72 Å, where Mg had 4 Te at 2.79 Å.", "These energies put the crystal 28 meV per atom above its competing phases of other formulas, which is within the functional's error, so it is taken as level with them, which narrows the chemical potentials' range or fixes them.", "With the Fermi level less than 0.44 eV below the conduction-band bottom its energy is below zero, so it would form until it had pushed the Fermi level back."]}, "run_times": {"this_property": ["Our DFT code, r²SCAN single point, 2 runs (8 atoms): 11 s (144 k-points) and 16 s (36 k-points) on 4 vCPUs (AMD EPYC).", "Our DFT code, r²SCAN single point with band energies, 3 runs (8 atoms): from 10 s (75 k-points, bands at 4 k-points) to 23 s (5×5×5 k-mesh, bands at 61 k-points) on 4 vCPUs (AMD EPYC), summing to 47 s.", "Our DFT code, HSE06 single point with band energies (8 atoms, 75 k-points, bands at 2 k-points): 76 s on 16 vCPUs (AMD EPYC).", "Our DFT code, HSE06 single point (8 atoms, 75 k-points): 31 s on 16 vCPUs (AMD EPYC).", "Our DFT code, r²SCAN DFPT permittivity and Born charges with their ground state (8 atoms, 32 k-points): 6.8 min on 4 vCPUs (AMD EPYC).", "Our DFT code, r²SCAN DFPT Γ-point phonons with their ground state (8 atoms, 32 k-points): 30 min on 4 vCPUs (AMD EPYC).", "pydefect, finite-size charge corrections, 7 runs: 2 to 3 s each on 4 vCPUs (AMD EPYC), summing to 18 s.", "Its runs, timed or not, include those on the perfect crystal, and any on an element, but not those behind its hull of competing phases."]}}